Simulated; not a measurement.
{"formula": "Ta3WMo", "space_group": "C2/m", "property": "orbital make-up of the electronic states", "method": {"name": "r²SCAN, with Löwdin's projections of the states", "program": "our DFT code", "known_error": "In our tests on 61 crystals, our DFT code and VASP agreed within 0.05 eV on a centre and 1 point on a share nine times in ten, but another choice of orbitals often changes a share by 10 to 60% of itself, and typically moves a centre by 0.1 eV, or by 0.3 for an early metal's d and 0.7 for a metal's p."}, "notes": ["Our DFT code projects the states on free atoms' orbitals, made orthogonal by Löwdin's method, and our own script averages over energy, so counts and shares are approximate.", "A shell's centre is the mean energy of the middle 80% of its filled states, over all its element's atoms, and its marks are the means around their 10% and 90% points. Its count includes its share of the bonds, so a formally empty shell has one too.", "Energies are from the Fermi level, and states are counted down to −17 eV. A shell may have gaps between its marks, so its centre is a mean and needn't be a level. Weight in a distant band can pull a mark far out, and the centre too.", "Densities of states are of both spins, and are converged to about 5%, except beside narrow peaks and in dips. Those at the Fermi level are averaged over about 0.1 eV, so beside a steep edge they take in its tail.", "The rest of the states lies in shells that aren't named, such as most elements' outer s, or in no orbital, as between the atoms. Most metals' empty p shells aren't projected on, so their neighbours' counts and shares take in part of that weight.", "These states are calculated without spin–orbit coupling, which would split Ta 5d and W 5d."], "values": {"filled_shells": {"Ta 5d": {"electrons_per_atom": 4.0, "centre_eV": -2.03, "lower_mark_eV": -4.1, "upper_mark_eV": -0.5}, "W 5d": {"electrons_per_atom": 5.0, "centre_eV": -2.07, "lower_mark_eV": -4.1, "upper_mark_eV": -0.5}, "Mo 4d": {"electrons_per_atom": 5.4, "centre_eV": -1.97, "lower_mark_eV": -4.0, "upper_mark_eV": -0.5}}, "states_at_the_fermi_level_per_eV_per_atom": 0.76, "mean_states_per_eV_per_atom_in_ranges_from_the_fermi_level": {"−1.5 to 0 eV": 1.27, "−0.3 to 0 eV": 0.89, "0 to 0.3 eV": 0.62, "0 to 1.5 eV": 0.41}, "shares_at_the_fermi_level_percent": {"Ta 5d": 52, "W 5d": 17, "Mo 4d": 15, "the rest": 16}, "states_at_the_fermi_level_per_eV_per_atom_of_its_element": {"Ta 5d": 0.65, "W 5d": 0.64, "Mo 4d": 0.56}}, "structure": {"cell": {"a": 13.313, "b": 4.563, "c": 5.648, "beta": 97.82}, "sites": [["Ta", "4i", 0.0063, 0, 0.2514], ["Ta", "4i", 0.2017, 0, 0.6501], ["Ta", "4i", 0.3948, 0, 0.0451], ["W", "4i", 0.4037, 0, 0.5459], ["Mo", "4i", 0.1993, 0, 0.1515]], "relaxed_in": "r²SCAN", "starting_structure": "a calculated one from the Alexandria database"}, "ground_state": {"method": "r²SCAN", "program": "our DFT code", "energy_above_hull_meV_per_atom": 0, "magnetic_order": "none"}, "notes_on_the_results": {"notes": ["Within 1.5 eV of the Fermi level the density of states, per eV and atom and averaged over about 0.1 eV, is highest (1.71) at −0.75 eV. It stays above half of that from −2.28 to −0.08 eV, which reaches beyond those 1.5 eV. Within 1.5 eV of the Fermi level it is lowest (0.31) at +0.75 eV."]}, "run_times": {"this_property": ["Our DFT code, r²SCAN single point with density of states (10 atoms, 448 k-points, 2,700-point k-mesh for the density of states): 59 s on 16 vCPUs (AMD EPYC)."]}}